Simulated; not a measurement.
{"formula": "VPt9Sn2", "space_group": "P4/mmm", "property": "magnetocrystalline anisotropy and orbital moments", "method": {"name": "r²SCAN with spin–orbit coupling, in the projected form, by second variation, summed by tetrahedra", "program": "dft", "known_error": "On 20 ferromagnetic metals in our tests, given their measured structures and orders, it had the measured easy direction for 16 and the anisotropy constant within a factor of two for 10, but another order can reverse its sign. r²SCAN has no unique form for spins that can tilt. On 60 random magnets with small cells, in the DFT code but with smearing, older PAW data and coarser k-meshes, the spin–orbit part in its multicollinear form, which we trust less, differed from the projected form's by a median of 21%, and had the other sign for 6. In the projected form, second variation came within 10% of self-consistent runs for 56 of the 58 of those that had both."}, "notes": ["With so heavy an element, second variation can be a third off a self-consistent result.", "The anisotropy is for 0 K, and includes the dipolar energy. We haven't tested the orbital moments against measurements.", "An element's sites are numbered as they come in the structure.", "The remaining notes are on the crystal's structure and ground state.", "r²SCAN can give a metal moments that are too large, or that the real one lacks, and can choose the wrong order."], "caution": "The crystal's structure or ground state is in some doubt; see the notes after the results.", "values": {"anisotropy_constant_MJ_per_m3": 1.13, "anisotropy_energy_meV_per_magnetic_atom": 1.3, "easy_axis": "c", "direction_is_clear_of_the_k_point_error": true, "spin_magnetisation_T": 0.08, "orbital_moments_μB": {"spins along c": {"V": 0.047, "Pt1": 0.063, "Pt3": 0.01, "Pt4": 0.012}, "spins along a": {"V": 0.06, "Pt1": 0.048, "Pt3": 0.009, "Pt4": 0.018}}}, "structure": {"cell": {"a": 3.977, "c": 11.999}, "sites": [["V", "1a", 0, 0, 0], ["Pt", "1c", 0.5, 0.5, 0], ["Pt", "2e", 0, 0.5, 0.5], ["Pt", "2h", 0.5, 0.5, 0.3296], ["Pt", "4i", 0, 0.5, 0.157], ["Sn", "2g", 0, 0, 0.3294]], "relaxed_in": "r²SCAN", "starting_structure": "a calculated one, made by putting other elements into a structure from the Materials Project or the Crystallography Open Database and relaxing it with the learned potential PET-OMat"}, "ground_state": {"method": "r²SCAN", "program": "dft", "energy_above_hull_meV_per_atom": 4, "magnetic_order": "ferromagnetic", "kind_of_order_is_decided_in_this_method": false}, "notes_on_the_results": {"notes": ["Spin–orbit coupling is added to the collinear state by second variation. In r²SCAN the spin moments within atomic spheres are V 1.45, Pt1 −0.08, Pt4 −0.03 μB.", "The easy axis is c. Spins at right angles to it, along a, cost 1.34 meV per magnetic atom more, so K = 1.13 MJ/m³, to within about 0.10 from the k-points and how they are summed.", "In meV per magnetic atom, the energy along a less that along c is made of +1.10 from spin–orbit coupling in second variation with smearing, +0.25 from removing the smearing and −0.01 from the dipolar fields between the atoms (without a sample's shape). Half the change in each element's spin–orbit energy is V +0.06, Pt +1.23, Sn +0.08. That splits what two elements cause together equally between them, and would add up to the first part if second order were exact.", "Orbital moments are means over a site's atoms, projected on orthogonalised (Löwdin) atomic orbitals, in second variation, and positive where parallel to the atom's spin.", "The anisotropy field 2|K|/M would be 37.2 T and the hardness 15.60, but no field, magnetic hardness or energy product is given as a value where μ₀M is under 0.2 T.", "The dipolar part is summed over the spin density of the run without spin–orbit coupling. It leaves out each atom's field on itself, taking an atom to be all the points that lie nearest to it.", "In its projected form, r²SCAN sees the spin density only along the direction that is being tested, so a tilt of the spins away from that direction has no exchange field.", "The finest k-mesh has 5,400 points. The directions' energies are summed on it by tetrahedra, which have no smearing but converge more slowly with the k-mesh. The density, the spin and orbital moments and the elements' shares have a Gaussian smearing of 0.1 eV. The PAW data and the cutoff, of 627 eV, are the defaults of the DFT code.", "The remaining notes are on the crystal's structure and ground state.", "The magnetic order is undecided, since the lowest states are too close to rank with confidence."]}, "run_times": {"this_property": ["r²SCAN single point (12 atoms, 200 k-points, spin-polarised): 38 s on 4 vCPUs (Intel Xeon).", "NumPy and SciPy, dipolar sum over the spin density: 11 s on 4 vCPUs (Intel Xeon).", "r²SCAN single point with force-theorem magnetic anisotropy, continued from the converged state, 2 runs (12 atoms, 200 k-points, spin-polarised): 4.8 min (1,600-point k-mesh for the non-self-consistent bands) and 9.5 min (5,400-point k-mesh for the non-self-consistent bands) on 4 vCPUs (Intel Xeon).", "Together these used 61 vCPU-minutes."]}}